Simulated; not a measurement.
{"formula": "MgSe", "space_group": "Fm-3m", "property": "effective masses", "method": {"name": "r²SCAN without spin–orbit coupling or phonons, as the bare bands' conductivity masses, averaged over each edge's carriers at 300 K", "program": "The DFT code and BoltzTraP2 26.3.1", "known_error": "In our tests against HSE06 with spin–orbit coupling, r²SCAN's mean masses were 8% off for the electrons of 12 semiconductors and 13% off for the holes of nine, which were mostly too light."}, "notes": ["The distance to the next band is the least at one k-point, among the states within 0.1 eV of the edge.", "Spin–orbit coupling splits a degenerate valence top, and in our tests on nine cubic crystals made the holes' density-of-states mass 1.8 times lighter.", "The remaining notes are on the crystal's structure and ground state.", "A real form can lie above another if it is made at high pressure or temperature. DFT can also misrank two forms, as r²SCAN puts rutile above anatase, and hcp Co above bcc.", "The gap in r²SCAN is typically 20 to 30% too narrow, by our tests."], "values": {"electron_mass_mₑ": 0.31, "electron_density_of_states_mass_mₑ": 0.66, "effective_density_of_conduction_states_at_300_K_per_cm3": 1.3e+19, "conduction_bottom_at": "X", "distance_to_the_next_conduction_band_eV": 2.03, "hole_mass_mₑ": 0.83, "hole_density_of_states_mass_mₑ": 3.6, "effective_density_of_valence_states_at_300_K_per_cm3": 1.7e+20, "valence_top_at": "Γ", "distance_to_the_next_valence_band_eV": 0.0}, "structure": {"cell": {"a": 5.473}, "sites": [["Mg", "4a", 0, 0, 0], ["Se", "4b", 0.5, 0.5, 0.5]], "relaxed_in": "r²SCAN", "starting_structure": "a measured one from the Crystallography Open Database"}, "ground_state": {"method": "r²SCAN", "program": "dft", "energy_above_hull_meV_per_atom": 11, "magnetic_order": "none"}, "notes_on_the_results": {"notes": ["Three bands meet at the valence top.", "The remaining notes are on the crystal's structure and ground state.", "The crystal lies 11 meV per atom above another structure of this formula, one from the Materials Project in space group P6_3mc."]}, "run_times": {"this_property": ["r²SCAN single point with band energies, 6 runs (2 atoms, 6×6×6 k-mesh): from 1 s (bands at 56 k-points) to 8 s (bands at 245 k-points) on 4 vCPUs, summing to 22 s.", "BoltzTraP2, band interpolation and Boltzmann transport (2 atoms, 4 bands, 658 irreducible k-points): 66 s on 4 vCPUs (AMD EPYC).", "Together these used 5.9 vCPU-minutes."]}}